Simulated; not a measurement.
{"series": "BN(CH3)2*, on the clean faces of conductors", "what_changes": "the face", "about": "These values are gathered from the members' own records, and the series may have further members that aren't given here. A pair of members is compared in the methods that have both. The methods disagree on it if two put it in opposite orders, each by more than any stated margin, and it's otherwise too close to tell if one is within that margin. Signs are counted likewise. A percentage is null where the mean size is within the margin. Agreement between methods doesn't show that they're right.", "quantities": [{"quantity": "the energy of BH3(g) + NH3(g) + 2 CH4(g) → BN(CH3)2* + 4 H2(g), in eV", "methods_and_checks": ["Plane-wave PAW DFT. rev-vdW-DF2 made the structures and vibrations, from starts that learned potentials proposed, and r²SCAN+rVV10, optB88-vdW and RPBE are single points on those structures. optB88-vdW is close kin to rev-vdW-DF2, so their agreement shows little, and RPBE has no dispersion, so it binds large fragments too weakly. A star marks what is adsorbed. Each fragment is alone in its cell on a clean face, where a film that grows is crowded and rough. Energies are electronic, with no zero-point energy unless they say so. Against 9 binding energies of H, O and small molecules on Ru, Rh and Ir, derived from measurements, the mean absolute error was 0.33 eV (29% of the mean size) in rev-vdW-DF2, 0.49 (43%) in r²SCAN+rVV10, 0.33 (29%) in optB88-vdW and 0.29 (25%) in RPBE. In rev-vdW-DF2, all of them were too strong. RPBE's error is mostly that of NH₃ and two alkanes, which it binds too weakly or not at all. In rev-vdW-DF2, 7 differences between them of over 0.2 eV (0.61 on average) were 25% off, and 100% had the right sign. So rev-vdW-DF2 missed our pass mark (0.2 eV and 25%, with differences under 50% off and 85% right in sign). Trends between faces are barely tested. No measured case had a halogen, a precursor or a large ligand, or was on Mo or a compound."], "members": [{"member": "Mo(110)", "rev-vdW-DF2": -0.91, "r²SCAN+rVV10": -0.8, "optB88-vdW": -0.84, "RPBE": 0.41}, {"member": "Mo(111)", "rev-vdW-DF2": -0.95, "r²SCAN+rVV10": -0.86, "optB88-vdW": -0.83, "RPBE": 0.4}, {"member": "Mo(321)", "rev-vdW-DF2": -1.43, "r²SCAN+rVV10": -1.36, "optB88-vdW": -1.3, "RPBE": -0.01}, {"member": "W(110)", "rev-vdW-DF2": -1.17, "r²SCAN+rVV10": -1.16, "optB88-vdW": -1.06, "RPBE": 0.15}], "agreement": {"margin": 0.05, "all methods but RPBE": {"on_each_member's_sign": {"agree": 4, "disagree": 0}, "on_each_pair's_order": {"agree": 5, "disagree": 0, "too_close_to_tell": 1}}, "all methods": {"on_each_member's_sign": {"agree": 0, "disagree": 3, "too_close_to_tell": 1}, "on_each_pair's_order": {"agree": 5, "disagree": 0, "too_close_to_tell": 1}}, "r²SCAN+rVV10 against rev-vdW-DF2": {"on_each_member's_sign": {"agree": 4, "disagree": 0}, "on_each_pair's_order": {"agree": 5, "disagree": 0, "too_close_to_tell": 1}, "mean_difference": 0.07, "mean_absolute_difference_as_percent_of_the_mean_size": 6.3, "mean_absolute_difference_in_changes_between_members_as_percent_of_their_mean_size": 18.0}, "optB88-vdW against rev-vdW-DF2": {"on_each_member's_sign": {"agree": 4, "disagree": 0}, "on_each_pair's_order": {"agree": 5, "disagree": 0, "too_close_to_tell": 1}, "mean_difference": 0.107, "mean_absolute_difference_as_percent_of_the_mean_size": 9.6, "mean_absolute_difference_in_changes_between_members_as_percent_of_their_mean_size": 10.7}, "RPBE against rev-vdW-DF2": {"on_each_member's_sign": {"agree": 0, "disagree": 3, "too_close_to_tell": 1}, "on_each_pair's_order": {"agree": 5, "disagree": 0, "too_close_to_tell": 1}, "mean_difference": 1.35, "mean_absolute_difference_as_percent_of_the_mean_size": 121.3, "mean_absolute_difference_in_changes_between_members_as_percent_of_their_mean_size": 18.5}}}]}